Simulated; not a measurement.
{"formula": "CaAu5Zn2", "space_group": "Immm", "property": "Mössbauer parameters", "of": {"nucleus": "197Au"}, "method": {"name": "r²SCAN", "program": "dft", "known_error": "Those of linear gold(I) were 11 to 38% too small, and those of square-planar gold(III) up to 1.9 mm/s off, most of all where the measured one is near zero."}, "notes": ["Spin–orbit coupling is left out, which can move the gradients at and beside Au. In our tests it moved some heavy elements' by next to nothing, and Bi's in Bi₂Se₃ by over half.", "The line was fitted to shifts from −1.47 to +2.45 mm/s, so one outside that range may be further off."], "values": {"sites": {"Au1": {"isomer_shift_mm_per_s": null, "quadrupole_splitting_mm_per_s": 0.42, "Vzz_1e21_V_per_m2": 3.75, "asymmetry": 0.58, "Vzz_axis": "along b"}, "Au2": {"isomer_shift_mm_per_s": null, "quadrupole_splitting_mm_per_s": -1.1, "Vzz_1e21_V_per_m2": -10.4, "asymmetry": 0.01, "Vzz_axis": "towards a neighbouring Zn"}}}, "structure": {"cell": {"a": 3.977, "b": 7.272, "c": 10.691}, "sites": [["Ca", "2a", 0, 0, 0], ["Au", "2d", 0.5, 0, 0.5], ["Au", "8l", 0, 0.2069, 0.3636], ["Zn", "4j", 0.5, 0, 0.2564]], "relaxed_in": "r²SCAN", "starting_structure": "a calculated one from the Alexandria database"}, "ground_state": {"method": "r²SCAN", "program": "dft", "energy_above_hull_meV_per_atom": 100, "magnetic_order": "none"}, "notes_on_the_results": {"notes": ["The parameters are for atoms at rest. Velocities are for the γ ray of 77.3 keV. The splitting has the sign of eQVzz, for the ground level's tabulated quadrupole moment Q of +547 mb (Stone, IAEA, INDC(NDS)-0833, 2021). A site's number counts its element's sites in the structure's order.", "At Au1 the isomer shift comes out as +1.55 mm/s.", "At Au2 the isomer shift comes out as +2.76 mm/s.", "By Löwdin's projections in the DFT code, Au1's d orbitals hold 9.77 electrons, and dxy + dx²−y² − (dxz + dyz)/2 − dz² is −0.04, with z along the axis of Vzz; Au2's d orbitals hold 9.78 electrons, and dxy + dx²−y² − (dxz + dyz)/2 − dz² is +0.02, with z along the axis of Vzz. These counts move charge from anions to cations, so they compare only between sites with like neighbours, and to about 0.03 electron. A positive imbalance makes Vzz more positive, but uneven p orbitals, which aren't counted, often outweigh it.", "The isomer shift is against a source in Pt, from the density at the nucleus by a straight line that is fitted to the measured shifts of 12 sites. It misses those by nearly a fifth of their range, so the shift isn't given as a value."]}, "run_times": {"this_property": ["r²SCAN single point with electric field gradients (8 atoms, 2,700 k-points): 55 s on 4 vCPUs (Intel Xeon).", "r²SCAN single point with electric field gradients on a coarser k-mesh as a check (8 atoms, 1,296 k-points): 1.9 min on 4 vCPUs (Intel Xeon).", "r²SCAN single point (8 atoms, 540 k-points): 63 s on 4 vCPUs (Intel Xeon).", "Together these used 16 vCPU-minutes."]}}